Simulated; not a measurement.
{"formula": "CeHf3O8", "space_group": "P-1", "property": "infrared spectrum", "method": {"name": "r²SCAN, from the harmonic vibrations at Γ and the Born charges", "program": "dft", "known_error": "In our tests of r²SCAN on 200 measured infrared and Raman lines of 41 crystals, half of the frequencies were within 1.6% and nine in ten within 7%, soft ones worst, but no intensity was compared with a measurement."}, "notes": ["By symmetry, the optical modes are 36Ag, seen in Raman spectra alone; and 33Au, seen in infrared spectra alone.", "The lines are at their harmonic, transverse frequencies. Stability away from Γ wasn't calculated. Intensities are areas, averaged over directions and for a mole of the formula as it's written. A relative one has the largest as 100, and is null where symmetry forbids the line. Only the main shares of the kinetic energy are given. A line with no motion named may still stretch bonds.", "The values leave out spin–orbit coupling.", "The remaining notes are on the crystal's structure and ground state.", "The gap in r²SCAN is typically 20 to 30% too narrow, by our tests."], "caution": "Some of these results are doubtful; see the notes after them.", "structure": {"cell": {"a": 5.239, "b": 5.429, "c": 10.404, "alpha": 89.47, "beta": 88.98, "gamma": 82.34}, "sites": [["Ce", "2i", 0.2369, 0.2131, 0.2633], ["Hf", "2i", 0.2225, 0.7101, 0.4822], ["Hf", "2i", 0.2289, 0.2222, 0.7698], ["Hf", "2i", 0.2333, 0.7095, 0.9865], ["O", "2i", 0.0119, 0.4838, 0.1216], ["O", "2i", 0.0455, 0.9601, 0.1212], ["O", "2i", 0.0505, 0.465, 0.6238], ["O", "2i", 0.065, 0.9808, 0.6203], ["O", "2i", 0.4281, 0.9067, 0.8629], ["O", "2i", 0.4434, 0.8539, 0.3464], ["O", "2i", 0.4483, 0.3687, 0.4094], ["O", "2i", 0.4683, 0.3985, 0.8906]], "relaxed_in": "r²SCAN", "starting_structure": "an ordered model of a disordered alloy, made by putting other elements into a structure from the Materials Project or the Crystallography Open Database and relaxing it with the learned potential PET-OMat"}, "values": {"infrared_active_lines": 33, "strongest_line_cm-1": 300, "its_intensity_km_per_mol": 2157, "total_intensity_km_per_mol": 13587, "highest_polar_longitudinal_frequency_cm-1": 743, "lines": [{"frequency_cm-1": 70, "symmetry": "Au", "relative_intensity": 0, "raman_active": false, "kinetic_energy": "Hf 62%, O 29%"}, {"frequency_cm-1": 71, "symmetry": "Ag", "relative_intensity": null, "raman_active": true, "kinetic_energy": "O 49%, Hf 33%, Ce 19%"}, {"frequency_cm-1": 82, "symmetry": "Au", "relative_intensity": 0, "raman_active": false, "kinetic_energy": "Hf 85%"}, {"frequency_cm-1": 86, "symmetry": "Ag", "relative_intensity": null, "raman_active": true, "kinetic_energy": "Hf 55%, Ce 30%"}, {"frequency_cm-1": 92, "symmetry": "Ag", "relative_intensity": null, "raman_active": true, "kinetic_energy": "Hf 52%, Ce 36%"}, {"frequency_cm-1": 94, "symmetry": "Au", "relative_intensity": 11, "raman_active": false, "kinetic_energy": "Hf 56%, O 34%"}, {"frequency_cm-1": 114, "symmetry": "Ag", "relative_intensity": null, "raman_active": true, "kinetic_energy": "Hf 73%, Ce 23%"}, {"frequency_cm-1": 119, "symmetry": "Au", "relative_intensity": 1, "raman_active": false, "kinetic_energy": "Hf 61%, Ce 30%"}, {"frequency_cm-1": 125, "symmetry": "Ag", "relative_intensity": null, "raman_active": true, "kinetic_energy": "Hf 77%"}, {"frequency_cm-1": 130, "symmetry": "Ag", "relative_intensity": null, "raman_active": true, "kinetic_energy": "Hf 82%"}, {"frequency_cm-1": 148, "symmetry": "Ag", "relative_intensity": null, "raman_active": true, "kinetic_energy": "Hf 62%, O 22%, Ce 16%"}, {"frequency_cm-1": 148, "symmetry": "Au", "relative_intensity": 9, "raman_active": false, "kinetic_energy": "Hf 57%, O 26%, Ce 16%"}, {"frequency_cm-1": 151, "symmetry": "Ag", "relative_intensity": null, "raman_active": true, "kinetic_energy": "Hf 70%, O 23%"}, {"frequency_cm-1": 155, "symmetry": "Ag", "relative_intensity": null, "raman_active": true, "kinetic_energy": "Hf 59%, O 32%"}, {"frequency_cm-1": 158, "symmetry": "Au", "relative_intensity": 2, "raman_active": false, "kinetic_energy": "Hf 81%, O 15%"}, {"frequency_cm-1": 172, "symmetry": "Au", "relative_intensity": 3, "raman_active": false, "kinetic_energy": "Hf 52%, Ce 30%, O 18%"}, {"frequency_cm-1": 178, "symmetry": "Ag", "relative_intensity": null, "raman_active": true, "kinetic_energy": "Hf 64%, Ce 25%"}, {"frequency_cm-1": 181, "symmetry": "Ag", "relative_intensity": null, "raman_active": true, "kinetic_energy": "Hf 88%"}, {"frequency_cm-1": 183, "symmetry": "Au", "relative_intensity": 6, "raman_active": false, "kinetic_energy": "Hf 39%, O 34%, Ce 27%"}, {"frequency_cm-1": 204, "symmetry": "Au", "relative_intensity": 2, "raman_active": false, "kinetic_energy": "O 42%, Hf 38%, Ce 20%"}, {"frequency_cm-1": 221, "symmetry": "Ag", "relative_intensity": null, "raman_active": true, "kinetic_energy": "Ce 39%, O 32%, Hf 29%"}, {"frequency_cm-1": 221, "symmetry": "Au", "relative_intensity": 29, "raman_active": false, "kinetic_energy": "O 81%"}, {"frequency_cm-1": 223, "symmetry": "Ag", "relative_intensity": null, "raman_active": true, "kinetic_energy": "Hf 47%, O 30%, Ce 23%"}, {"frequency_cm-1": 234, "symmetry": "Au", "relative_intensity": 5, "raman_active": false, "kinetic_energy": "Ce 35%, O 35%, Hf 31%"}, {"frequency_cm-1": 236, "symmetry": "Au", "relative_intensity": 1, "raman_active": false, "kinetic_energy": "O 89%"}, {"frequency_cm-1": 251, "symmetry": "Au", "relative_intensity": 18, "raman_active": false, "kinetic_energy": "O 52%, Hf 35%"}, {"frequency_cm-1": 252, "symmetry": "Ag", "relative_intensity": null, "raman_active": true, "kinetic_energy": "O 65%, Hf 21%"}, {"frequency_cm-1": 265, "symmetry": "Au", "relative_intensity": 64, "raman_active": false, "kinetic_energy": "O 72%, Hf 18%"}, {"frequency_cm-1": 266, "symmetry": "Ag", "relative_intensity": null, "raman_active": true, "kinetic_energy": "O 72%, Hf 20%"}, {"frequency_cm-1": 269, "symmetry": "Au", "relative_intensity": 5, "raman_active": false, "kinetic_energy": "O 91%"}, {"frequency_cm-1": 284, "symmetry": "Ag", "relative_intensity": null, "raman_active": true, "kinetic_energy": "O 65%, Hf 28%"}, {"frequency_cm-1": 290, "symmetry": "Ag", "relative_intensity": null, "raman_active": true, "kinetic_energy": "O 87%"}, {"frequency_cm-1": 300, "symmetry": "Au", "relative_intensity": 100, "raman_active": false, "kinetic_energy": "O 88%"}, {"frequency_cm-1": 303, "symmetry": "Au", "relative_intensity": 38, "raman_active": false, "kinetic_energy": "O 85%"}, {"frequency_cm-1": 304, "symmetry": "Ag", "relative_intensity": null, "raman_active": true, "kinetic_energy": "O 83%, Hf 15%"}, {"frequency_cm-1": 322, "symmetry": "Ag", "relative_intensity": null, "raman_active": true, "kinetic_energy": "O 90%"}, {"frequency_cm-1": 330, "symmetry": "Au", "relative_intensity": 17, "raman_active": false, "kinetic_energy": "O 93%", "motion": "stretches Hf–O"}, {"frequency_cm-1": 336, "symmetry": "Ag", "relative_intensity": null, "raman_active": true, "kinetic_energy": "O 95%"}, {"frequency_cm-1": 344, "symmetry": "Au", "relative_intensity": 67, "raman_active": false, "kinetic_energy": "O 84%", "motion": "stretches Hf–O and Ce–O"}, {"frequency_cm-1": 368, "symmetry": "Ag", "relative_intensity": null, "raman_active": true, "kinetic_energy": "O 98%"}, {"frequency_cm-1": 368, "symmetry": "Au", "relative_intensity": 20, "raman_active": false, "kinetic_energy": "O 93%"}, {"frequency_cm-1": 388, "symmetry": "Ag", "relative_intensity": null, "raman_active": true, "kinetic_energy": "O 99%"}, {"frequency_cm-1": 393, "symmetry": "Au", "relative_intensity": 97, "raman_active": false, "kinetic_energy": "O 92%", "motion": "stretches Hf–O"}, {"frequency_cm-1": 399, "symmetry": "Au", "relative_intensity": 9, "raman_active": false, "kinetic_energy": "O 97%", "motion": "stretches Hf–O"}, {"frequency_cm-1": 434, "symmetry": "Au", "relative_intensity": 41, "raman_active": false, "kinetic_energy": "O 98%", "motion": "stretches Hf–O"}, {"frequency_cm-1": 442, "symmetry": "Ag", "relative_intensity": null, "raman_active": true, "kinetic_energy": "O 99%", "motion": "stretches Ce–O and Hf–O"}, {"frequency_cm-1": 450, "symmetry": "Au", "relative_intensity": 18, "raman_active": false, "kinetic_energy": "O 99%", "motion": "stretches Hf–O"}, {"frequency_cm-1": 462, "symmetry": "Ag", "relative_intensity": null, "raman_active": true, "kinetic_energy": "O 99%", "motion": "stretches Hf–O"}, {"frequency_cm-1": 475, "symmetry": "Ag", "relative_intensity": null, "raman_active": true, "kinetic_energy": "O 99%", "motion": "stretches Hf–O"}, {"frequency_cm-1": 481, "symmetry": "Au", "relative_intensity": 10, "raman_active": false, "kinetic_energy": "O 99%", "motion": "stretches Ce–O and Hf–O"}, {"frequency_cm-1": 487, "symmetry": "Ag", "relative_intensity": null, "raman_active": true, "kinetic_energy": "O 99%", "motion": "stretches Hf–O"}, {"frequency_cm-1": 499, "symmetry": "Ag", "relative_intensity": null, "raman_active": true, "kinetic_energy": "O 99%"}, {"frequency_cm-1": 510, "symmetry": "Au", "relative_intensity": 2, "raman_active": false, "kinetic_energy": "O 98%", "motion": "stretches Hf–O"}, {"frequency_cm-1": 524, "symmetry": "Au", "relative_intensity": 4, "raman_active": false, "kinetic_energy": "O 99%", "motion": "stretches Hf–O"}, {"frequency_cm-1": 528, "symmetry": "Ag", "relative_intensity": null, "raman_active": true, "kinetic_energy": "O 99%", "motion": "stretches Hf–O"}, {"frequency_cm-1": 531, "symmetry": "Ag", "relative_intensity": null, "raman_active": true, "kinetic_energy": "O 99%", "motion": "stretches Hf–O"}, {"frequency_cm-1": 535, "symmetry": "Au", "relative_intensity": 26, "raman_active": false, "kinetic_energy": "O 99%", "motion": "stretches Hf–O"}, {"frequency_cm-1": 547, "symmetry": "Ag", "relative_intensity": null, "raman_active": true, "kinetic_energy": "O 99%", "motion": "stretches Hf–O"}, {"frequency_cm-1": 560, "symmetry": "Ag", "relative_intensity": null, "raman_active": true, "kinetic_energy": "O 99%", "motion": "stretches Hf–O"}, {"frequency_cm-1": 566, "symmetry": "Au", "relative_intensity": 6, "raman_active": false, "kinetic_energy": "O 99%", "motion": "stretches Hf–O"}, {"frequency_cm-1": 593, "symmetry": "Ag", "relative_intensity": null, "raman_active": true, "kinetic_energy": "O 99%", "motion": "stretches Hf–O"}, {"frequency_cm-1": 614, "symmetry": "Ag", "relative_intensity": null, "raman_active": true, "kinetic_energy": "O 99%", "motion": "stretches Hf–O"}, {"frequency_cm-1": 632, "symmetry": "Au", "relative_intensity": 0, "raman_active": false, "kinetic_energy": "O 100%", "motion": "stretches Hf–O and Ce–O"}, {"frequency_cm-1": 675, "symmetry": "Ag", "relative_intensity": null, "raman_active": true, "kinetic_energy": "O 99%", "motion": "stretches Hf–O and Ce–O"}, {"frequency_cm-1": 677, "symmetry": "Au", "relative_intensity": 10, "raman_active": false, "kinetic_energy": "O 98%", "motion": "stretches Hf–O"}, {"frequency_cm-1": 700, "symmetry": "Au", "relative_intensity": 7, "raman_active": false, "kinetic_energy": "O 99%", "motion": "stretches Hf–O"}, {"frequency_cm-1": 716, "symmetry": "Ag", "relative_intensity": null, "raman_active": true, "kinetic_energy": "O 96%", "motion": "stretches Hf–O"}, {"frequency_cm-1": 722, "symmetry": "Au", "relative_intensity": 0, "raman_active": false, "kinetic_energy": "O 96%", "motion": "stretches Hf–O"}, {"frequency_cm-1": 733, "symmetry": "Ag", "relative_intensity": null, "raman_active": true, "kinetic_energy": "O 99%", "motion": "stretches Hf–O"}]}, "ground_state": {"method": "r²SCAN", "program": "dft", "energy_above_hull_meV_per_atom": 62, "magnetic_order": "none"}, "notes_on_the_results": {"notes": ["The second strongest line, at 393 cm⁻¹, is 97% as strong as the strongest, so a small error could make them change places.", "The Born charges, as means over directions and each element's atoms, are 5.49 for Ce, 5.30 for Hf and −2.67 for O."]}, "run_times": {"this_property": ["r²SCAN DFPT Γ-point phonons, permittivity and Born charges with their ground state (24 atoms, 50 k-points, 72-point k-mesh for the field's response in a reduced basis): 28 min on 16 vCPUs (AMD EPYC)."]}}